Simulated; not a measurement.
{"formula": "DyFeO3", "space_group": "Pnma", "property": "relaxed structure and ground state", "method": {"name": "BLYP", "program": "our DFT code", "in_general": "The crystal is relaxed with density functional theory in our DFT code, a plane-wave PAW code, using BLYP, a GGA functional, with spin. DFT starts from a learned potential's guess (PET-MAD or PET-OMat) where that lies near the starting structure, and from the starting structure too where the guess goes far. A few collinear magnetic orders are tried wherever a moment survives, and the relaxation keeps the starting symmetry unless such an order lowers it. All this is at 0 K, for perfectly ordered crystals, without zero-point energy, spin–orbit coupling, a Hubbard U or long-range dispersion forces.", "caveats": ["Holding 4f in the core can leave false steps in formation energy against La and Lu, which keep it in the valence. We haven't measured them in BLYP. A frozen 4f shell overstates the lanthanides' contraction. In our r²SCAN tests against measured cells, insulators' volumes were typically 2% too large with Pr or Nd and 1 to 2% too small with Dy to Tm, against 0.5% too large with Y, La or Lu.", "Our PAW files hold the 4f electrons of Dy in the core, as those of a trivalent ion, so its 4f moments and levels are left out unless a method treats that shell by name."]}, "notes": ["Dy is calculated as trivalent, with its 4f electrons held in the core, so their moment and levels are left out. Its PAW file is pslibrary's, regenerated by Quantum ESPRESSO 7.5's atomic code with an added f projector that was set by agreement with VASP.", "Holding 4f in the core can leave false steps in formation energy against La and Lu, which keep it in the valence. We haven't measured them in BLYP. A frozen 4f shell overstates the lanthanides' contraction. In our r²SCAN tests against measured cells, insulators' volumes were typically 2% too large with Pr or Nd and 1 to 2% too small with Dy to Tm, against 0.5% too large with Y, La or Lu."], "values": {"volume_Å3_per_atom": 11.81, "density_g_per_cm3": 7.49, "formation_energy_eV_per_atom": -2.536, "band_gap_eV": 0.54, "least_direct_gap_eV": 0.54, "magnetic_order_without_4f_moments": "antiferromagnetic", "net_spin_moment_without_4f_moments_μB_per_formula_unit": 0.0, "largest_atomic_spin_moment_without_4f_moments_μB": 3.53}, "structure": {"cell": {"a": 5.713, "b": 7.733, "c": 5.344}, "sites": [["Dy", "4c", 0.0725, 0.25, 0.4798], ["Fe", "4a", 0, 0, 0], ["O", "4c", 0.4578, 0.25, 0.6161], ["O", "8d", 0.1929, 0.5593, 0.6945]], "relaxed_in": "BLYP", "starting_structure": "a measured one from the Crystallography Open Database", "before_relaxation": {"space_group": "Pnma", "cell": {"a": 5.596, "b": 7.629, "c": 5.301}, "sites": [["Dy", "4c", 0.0666, 0.25, 0.4828], ["Fe", "4a", 0, 0, 0], ["O", "4c", 0.4626, 0.25, 0.6081], ["O", "8d", 0.1967, 0.5557, 0.6925]]}}, "measured": ["Measured at 293 K: a = 5.596 Å, b = 7.629 Å and c = 5.301 Å (Streltsov and Ishizawa, Acta Crystallographica B, 1999; COD 2003125). The relaxed volume is 4.3% larger. In the measured cell, the relaxed fractional coordinates put every atom within 0.05 Å of its measured place."], "notes_on_the_results": {"notes": ["Relaxed DyFeO₃: space group Pnma, 20 atoms in the primitive cell, 11.81 Å³ per atom, 7.49 g/cm³", "Neighbours: Dy has 8 O at 2.26 to 2.74 Å [1 more O at 3.25 Å]. Fe has 6 O (2 at 2.02, 2 at 2.04 and 2 at 2.09 Å) [FeO₆ octahedron]. O1 has 2 Fe at 2.04 Å (142° apart) and 2 Dy at 2.26 and 2.32 Å. O2 has 2 Fe at 2.02 and 2.09 Å (144° apart) and 3 Dy (1 at 2.31, 1 at 2.51 and 1 at 2.74 Å). The shortest Dy–Fe distance is 3.12 Å, Dy–Dy 3.77 Å and Fe–Fe 3.87 Å.", "Formation energy: −2.536 eV per atom, from hcp Dy (space group P6_3/mmc), ferromagnetic bcc Fe (space group Im-3m) and O₂ molecules.", "Magnetism: antiferromagnetic, with no net moment. Spins are opposed in all of the Fe–Fe pairs at 3.87 Å and in all at 3.91 Å. The spins form alternating (110) layers, 2.3 Å apart. The pairs that O bridges at over 140° are Fe–O–Fe at 3.87 Å (142°) and 3.91 Å (144°), all opposed. The moments within atomic spheres, whose radii are about 0.4 of each atom's shortest bond and so grow with it, are Fe ±3.53 μB. Dy's 4f moment is left out, since its 4f electrons are held in the core.", "This is the lowest state found from 30 collinear starts. On one structure close to the final one, rougher runs with fewer k-points give the states these energies in meV per Fe, by the share of Fe–Fe pairs that are opposed: this order (all at 3.87 Å and all at 3.91 Å), −233; none at 3.87 Å and all at 3.91 Å, −145; half at 3.87 Å and half at 3.91 Å, −88; none at 3.87 Å and half at 3.91 Å, −67; parallel, 0. With each relaxed and with the full k-points, this state lies 163 meV per Fe below parallel spins. The list leaves out further states, from −53 up. In the list, the states at −145, −67 and 0 are metals.", "Band gap (BLYP): 0.54 eV, direct, at the zone-boundary point k = (0, 0.5, 0.5). Here k is in the reciprocal axes of the conventional cell."]}, "run_times": {"this_calculation": ["Our DFT code, BLYP single point, 22 runs: from 5 s (20 atoms, 72 k-points, light settings) to 80 s (40 atoms, 36 k-points, spin-polarised, light settings) on 4 vCPUs, summing to 12 min.", "Our DFT code, BLYP single point, 17 runs (spin-polarised): from 10 s (40 atoms, 36 k-points, light settings) to 43 s (20 atoms, 420 k-points) on 16 vCPUs, summing to 7.1 min.", "Our DFT code, BLYP relaxation, 6 runs (spin-polarised): from 85 s (20 atoms, 160 k-points, 8 steps) to 18 min (40 atoms, 80 k-points, 12 steps) on 16 vCPUs, summing to 35 min.", "Our DFT code, BLYP single point with band energies, 2 runs (20 atoms, 180 k-points, spin-polarised): 21 s (bands at 29 k-points) and 37 s (bands at 166 k-points) on 16 vCPUs.", "Together these used 12 vCPU-hours."]}}